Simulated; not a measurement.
{"formula": "CsSrVBr6", "space_group": "P312", "property": "band gap", "method": {"name": "HSE06, without phonons or spin–orbit coupling", "program": "dft", "known_error": "In our tests on 44 magnetic insulators of 3d metals, HSE06 missed the measured gap, mostly an edge of absorption, by 0.7 eV on average, and was usually too wide."}, "notes": ["The least direct gap is taken within one spin.", "Excitations within a partly filled d shell can absorb light far below this gap.", "The remaining notes are on the crystal's structure and ground state.", "r²SCAN+U+rVV10 can choose the wrong magnetic order, or give one to a crystal that really has none."], "caution": "The crystal's structure or ground state is in some doubt; see the notes after the results.", "structure": {"cell": {"a": 7.327, "c": 7.702}, "sites": [["Cs", "1a", 0, 0, 0], ["Sr", "1d", "1/3", "2/3", 0.5], ["V", "1f", "2/3", "1/3", 0.5], ["Br", "6l", 0.3859, 0.0473, 0.6956]], "relaxed_in": "r²SCAN+U+rVV10 (U = 1 eV on V)", "starting_structure": "a calculated one from the Alexandria database"}, "values": {"band_gap_eV": 2.79, "gap_type": "indirect", "valence_top_at": "K", "conduction_bottom_at": "Γ", "least_direct_gap_eV": 2.86, "least_direct_gap_at": "K", "sizes_of_the_largest_moments_within_atomic_spheres_μB": {"V": 1.85}}, "ground_state": {"method": "r²SCAN+U+rVV10", "program": "dft", "energy_above_hull_meV_per_atom": 91, "band_gap_eV": 1.47, "magnetic_order": "ferromagnetic", "kind_of_order_is_decided_in_this_method": false}, "notes_on_the_results": {"notes": ["Both edges belong to the majority spin.", "The remaining notes are on the crystal's structure and ground state.", "The magnetic order is undecided, since the lowest states are too close to rank with confidence. The spins lie 7.3 Å or more apart and hardly couple, so they would be paramagnetic at all but the lowest temperatures."]}, "run_times": {"this_property": ["HSE06 single point with band energies (9 atoms, 3×3×3 k-mesh, bands at 3 k-points, spin-polarised): 34 s on 16 vCPUs (Intel Xeon)."]}}